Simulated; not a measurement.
{"material": "amorphous Ta₀.₉B₀.₁O₂.₄ on Si", "family": "amorphous insulators on silicon, germanium and other cubic channels", "design": {"channel": "Si", "host": "Ta", "guest": "B", "share": 0.1, "nitrogen": 0}, "what": "one periodic stack of amorphous Ta₀.₉B₀.₁O₂.₄ and Si(001), with two interfaces", "formula": "Ta29B3O93Si88", "method": "A stack is periodic, with two abrupt interfaces on Si(001), and has no native oxide, interlayer, hydrogen or fixed charge. The insulator has just enough extra anions to take the electrons of the faces' cut bonds. The insulator was melted and quenched between the faces by the learned potential PET-MAD, with every mass set to 25 u, under restraints that keep the channel whole, its back bonds free of anions, the anions apart and the film unpolarised. Then r²SCAN relaxed it for up to about eight steps at one k-point, with the channel's inner planes held, and lined up the two sides by the potentials at their atoms. The insulator's edges are medians over 6 cells of the glass alone, which PET-MAD quenched and r²SCAN relaxed. They are from PBE0 with 1/ε∞ of exact exchange, in one snapshot of PET-MAD's zero-point and 300 K vibrations. The channel's edges are HSE06's at r²SCAN's lattice, with the valence edge raised as spin–orbit coupling raises r²SCAN's. The code is our DFT code, but for the channel's lattice and spin–orbit shift and the glass's ε∞, which are VASP's.", "check_against_measurements": {"summary": "This method failed its check, against internal photoemission from one group on 12 channels and photoemission from seven groups on silicon. Between channels, a change in the insulator's conduction edge over the channel's valence edge was 0.68 eV off (root mean square), where 0.5 was allowed and predicting no change gives 0.70. A change of insulator was 0.69 eV off for electrons, against 0.64, and 0.87 for holes, against 0.92. Without silica, both were about twice as far off as predicting no change. Against internal photoemission, the conduction edges of insulators other than silica lay 0.5 eV too low on silicon, on average, and 0.5 eV too high on germanium. Barriers for holes were 0.7 eV too high on average, and Al₂O₃'s and HfO₂'s on silicon 0.9 to 2.3 eV too high. Nine of the alloy channels weren't compared, SiGe among them. The channel's gap, which the barrier for electrons subtracts, is unchecked, as are the density, the permittivity and the bonds.", "properties": {}}, "caveats": ["The potential feels no long-range field, and it sets where the ions near the interface end up, and so the interface's dipole. Melting eight pairs again in r²SCAN moved their mean barriers by up to 0.7 eV, and the standard errors leave that out.", "A stack has a gap if r²SCAN gives it over 0.3 eV at its one k-point. The others are averaged in, and the mean is unsound if they are the majority.", "By our own rule, a cell is partly crystallised if its cations' strongest Bragg peak is over half a perfect crystal's. Glassy ones have 0.15 to 0.4 of it, and some lie between.", "The hybrid's gaps of these glasses can miss those of real films by about 2 eV either way. Silica's is 9.9 eV against a measured 8.9 (Afanas'ev and Stesmans, 2000)."], "against_photoemission": "This very pair wasn't compared. In the check's Ta₂O₅ on Si, the barrier for holes is 0.53 eV above one group's measured value. This design may miss by another amount.", "this_stack": {"electron_barrier_ev": 0.056, "hole_barrier_ev": 4.417, "r2scan_gap_at_one_k_point_ev": 0.138}, "mean_of_all_stacks": {"electron_barrier_ev": 0.536, "hole_barrier_ev": 3.937, "percent_with_a_gap": 80.0}, "partly_crystallised": false, "strongest_bragg_peak_of_the_cations": 0.207, "mean_atom_of_the_channel_faces": {"bonds_to_insulator_anions": 2.062, "bonds_to_insulator_cations": 0.0, "bonds_along_the_face": 0.0, "share_with_under_four_bonds": 0.0}, "largest_force_left_ev_angstrom": 0.288, "quench_ps": 13.8, "structure_from_learned_potential": {"lattice_angstrom": [[10.88, 0.0, 0.0], [0.0, 10.88, 0.0], [0.0, 0.0, 33.359]], "sites_fractional": [["Si", 0.009, 0.0362, 0.4133], ["Si", 0.2448, 0.2104, 0.4122], ["Si", 0.9978, 0.494, 0.4007], ["Si", 0.1969, 0.7014, 0.4114], ["Si", 0.5116, 0.9773, 0.4187], ["Si", 0.7771, 0.3087, 0.4105], ["Si", 0.5273, 0.5224, 0.4071], ["Si", 0.7325, 0.7253, 0.4052], ["Si", 0.1359, 0.361, 0.3691], ["Si", 0.3776, 0.105, 0.3674], ["Si", 0.1111, 0.8722, 0.3737], ["Si", 0.3652, 0.6214, 0.3709], ["Si", 0.6289, 0.3837, 0.3643], ["Si", 0.872, 0.1419, 0.3709], ["Si", 0.6229, 0.8726, 0.3657], ["Si", 0.8719, 0.6224, 0.3631], ["Si", 0.0015, 0.2503, 0.3267], ["Si", 0.2437, 0.9909, 0.3281], ["Si", 0.9982, 0.7539, 0.3266], ["Si", 0.251, 0.4948, 0.3274], ["Si", 0.4969, 0.2455, 0.3281], ["Si", 0.7516, 0.0049, 0.3284], ["Si", 0.4924, 0.7474, 0.3274], ["Si", 0.7497, 0.5007, 0.3228], ["Si", 0.125, 0.125, 0.2854], ["Si", 0.375, 0.375, 0.2854], ["Si", 0.125, 0.625, 0.2854], ["Si", 0.375, 0.875, 0.2854], ["Si", 0.625, 0.125, 0.2854], ["Si", 0.875, 0.375, 0.2854], ["Si", 0.625, 0.625, 0.2854], ["Si", 0.875, 0.875, 0.2854], ["Si", 0.0, 0.0, 0.2446], ["Si", 0.25, 0.25, 0.2446], ["Si", 0.0, 0.5, 0.2446], ["Si", 0.25, 0.75, 0.2446], ["Si", 0.5, 0.0, 0.2446], ["Si", 0.75, 0.25, 0.2446], ["Si", 0.5, 0.5, 0.2446], ["Si", 0.75, 0.75, 0.2446], ["Si", 0.125, 0.375, 0.2038], ["Si", 0.375, 0.125, 0.2038], ["Si", 0.125, 0.875, 0.2038], ["Si", 0.375, 0.625, 0.2038], ["Si", 0.625, 0.375, 0.2038], ["Si", 0.875, 0.125, 0.2038], ["Si", 0.625, 0.875, 0.2038], ["Si", 0.875, 0.625, 0.2038], ["Si", 0.0, 0.25, 0.1631], ["Si", 0.25, 0.0, 0.1631], ["Si", 0.0, 0.75, 0.1631], ["Si", 0.25, 0.5, 0.1631], ["Si", 0.5, 0.25, 0.1631], ["Si", 0.75, 0.0, 0.1631], ["Si", 0.5, 0.75, 0.1631], ["Si", 0.75, 0.5, 0.1631], ["Si", 0.125, 0.125, 0.1223], ["Si", 0.375, 0.375, 0.1223], ["Si", 0.125, 0.625, 0.1223], ["Si", 0.375, 0.875, 0.1223], ["Si", 0.625, 0.125, 0.1223], ["Si", 0.875, 0.375, 0.1223], ["Si", 0.625, 0.625, 0.1223], ["Si", 0.875, 0.875, 0.1223], ["Si", 0.9964, 0.0003, 0.0815], ["Si", 0.2499, 0.2545, 0.0807], ["Si", 0.9992, 0.5001, 0.08], ["Si", 0.2515, 0.7508, 0.083], ["Si", 0.495, 0.0025, 0.0821], ["Si", 0.7535, 0.2491, 0.0816], ["Si", 0.4977, 0.4987, 0.0817], ["Si", 0.7534, 0.7506, 0.0814], ["Si", 0.1262, 0.3772, 0.0381], ["Si", 0.3763, 0.1315, 0.04], ["Si", 0.1285, 0.8783, 0.0431], ["Si", 0.3626, 0.617, 0.0428], ["Si", 0.6298, 0.3752, 0.0422], ["Si", 0.8705, 0.1204, 0.039], ["Si", 0.6196, 0.8742, 0.0438], ["Si", 0.8787, 0.6292, 0.0384], ["Si", 0.017, 0.2263, 0.0], ["Si", 0.2274, 0.0248, 0.0026], ["Si", 0.0333, 0.7362, 0.0009], ["Si", 0.2219, 0.5142, 0.9899], ["Si", 0.5285, 0.2328, 0.0009], ["Si", 0.7187, 0.0125, 0.001], ["Si", 0.5116, 0.7252, 0.0066], ["Si", 0.7259, 0.5236, 0.0012], ["O", 0.8784, 0.1616, 0.8353], ["O", 0.7779, 0.3698, 0.8742], ["O", 0.2855, 0.3612, 0.7948], ["O", 0.4897, 0.1587, 0.6003], ["O", 0.9259, 0.2212, 0.7053], ["O", 0.8504, 0.9458, 0.6236], ["Ta", 0.0625, 0.5546, 0.6698], ["Ta", 0.587, 0.1132, 0.5516], ["O", 0.6737, 0.6666, 0.6872], ["O", 0.2679, 0.1519, 0.8419], ["O", 0.7702, 0.7026, 0.9239], ["O", 0.5218, 0.1164, 0.4378], ["O", 0.732, 0.9668, 0.8281], ["O", 0.5764, 0.9245, 0.5671], ["Ta", 0.0788, 0.0011, 0.753], ["O", 0.9214, 0.0149, 0.7298], ["Ta", 0.6125, 0.5028, 0.7029], ["Ta", 0.5964, 0.1766, 0.7203], ["O", 0.9147, 0.5034, 0.6347], ["O", 0.6217, 0.1206, 0.9876], ["O", 0.9158, 0.007, 0.4527], ["O", 0.5075, 0.1862, 0.6712], ["O", 0.1247, 0.1492, 0.7782], ["Ta", 0.3849, 0.8795, 0.9243], ["O", 0.616, 0.6244, 0.994], ["O", 0.8165, 0.635, 0.7801], ["O", 0.028, 0.76, 0.57], ["Ta", 0.0314, 0.3837, 0.9166], ["B", 0.4377, 0.1798, 0.6364], ["O", 0.6772, 0.1529, 0.778], ["O", 0.2423, 0.3203, 0.7116], ["O", 0.9472, 0.6977, 0.6701], ["O", 0.4896, 0.2962, 0.7481], ["Ta", 0.1559, 0.2727, 0.8163], ["O", 0.4054, 0.0479, 0.531], ["O", 0.5813, 0.4978, 0.9095], ["Ta", 0.9188, 0.4978, 0.7728], ["O", 0.9018, 0.0147, 0.9013], ["O", 0.6883, 0.2845, 0.4494], ["Ta", 0.5993, 0.9905, 0.7896], ["O", 0.3578, 0.513, 0.9682], ["O", 0.8052, 0.8341, 0.523], ["O", 0.3912, 0.8958, 0.4334], ["O", 0.5859, 0.2228, 0.8489], ["O", 0.1218, 0.1236, 0.9887], ["O", 0.5292, 0.0237, 0.7373], ["O", 0.3059, 0.8313, 0.5835], ["O", 0.4944, 0.442, 0.4475], ["Ta", 0.6474, 0.6523, 0.8007], ["O", 0.3273, 0.5722, 0.758], ["O", 0.7806, 0.7256, 0.6004], ["O", 0.9, 0.8145, 0.8678], ["O", 0.1581, 0.4376, 0.9477], ["O", 0.4152, 0.8014, 0.4981], ["O", 0.0545, 0.6099, 0.787], ["B", 0.3546, 0.8132, 0.4614], ["O", 0.6122, 0.8131, 0.7838], ["O", 0.4859, 0.3049, 0.9609], ["O", 0.3828, 0.3013, 0.89], ["O", 0.4877, 0.798, 0.8827], ["O", 0.6194, 0.9195, 0.4497], ["O", 0.0985, 0.3088, 0.8715], ["Ta", 0.4326, 0.4314, 0.9236], ["O", 0.2635, 0.7911, 0.8991], ["O", 0.2544, 0.7415, 0.4555], ["O", 0.0494, 0.1394, 0.6299], ["Ta", 0.1944, 0.6827, 0.7672], ["O", 0.9422, 0.5205, 0.9023], ["O", 0.7109, 0.4751, 0.652], ["O", 0.015, 0.9546, 0.8053], ["O", 0.4494, 0.4756, 0.6937], ["O", 0.3394, 0.5455, 0.888], ["O", 0.7353, 0.1365, 0.5795], ["O", 0.2622, 0.7328, 0.8171], ["O", 0.1368, 0.6375, 0.9866], ["O", 0.1467, 0.609, 0.7132], ["O", 0.745, 0.1016, 0.6998], ["O", 0.0917, 0.5964, 0.4232], ["O", 0.4374, 0.0402, 0.9041], ["Ta", 0.4272, 0.1531, 0.8629], ["O", 0.3328, 0.2585, 0.4492], ["Ta", 0.8809, 0.8489, 0.5722], ["O", 0.8064, 0.7822, 0.4436], ["O", 0.1549, 0.0775, 0.7042], ["Ta", 0.7472, 0.2686, 0.8299], ["Ta", 0.425, 0.8918, 0.5455], ["O", 0.9652, 0.278, 0.9561], ["Ta", 0.8934, 0.977, 0.8456], ["O", 0.4903, 0.6208, 0.8242], ["B", 0.8636, 0.1136, 0.7117], ["Ta", 0.3545, 0.4029, 0.7419], ["Ta", 0.865, 0.8483, 0.9243], ["Ta", 0.8921, 0.1002, 0.6044], ["O", 0.9493, 0.0118, 0.5588], ["O", 0.1749, 0.6044, 0.6295], ["O", 0.771, 0.4748, 0.958], ["O", 0.1626, 0.8477, 0.7477], ["Ta", 0.7723, 0.9312, 0.4749], ["O", 0.8421, 0.2576, 0.6293], ["O", 0.464, 0.791, 0.9651], ["O", 0.1272, 0.1226, 0.4277], ["O", 0.7018, 0.3422, 0.7085], ["O", 0.7868, 0.3926, 0.7919], ["O", 0.604, 0.5428, 0.7572], ["O", 0.7632, 0.9363, 0.9615], ["Ta", 0.1884, 0.7005, 0.5824], ["Ta", 0.371, 0.6887, 0.8598], ["O", 0.8923, 0.4033, 0.4234], ["O", 0.2341, 0.5998, 0.5458], ["Ta", 0.5115, 0.2719, 0.4623], ["O", 0.4686, 0.0226, 0.8213], ["O", 0.6927, 0.0513, 0.5089], ["Ta", 0.7996, 0.639, 0.6479], ["O", 0.9919, 0.8047, 0.9587], ["O", 0.0279, 0.3763, 0.7964], ["O", 0.282, 0.9634, 0.9623], ["O", 0.5363, 0.2504, 0.5177], ["O", 0.919, 0.4868, 0.7159], ["Ta", 0.8562, 0.3588, 0.6716], ["O", 0.3089, 0.1954, 0.6414], ["Ta", 0.1594, 0.2106, 0.6695], ["O", 0.0618, 0.371, 0.6662], ["O", 0.6257, 0.629, 0.4213], ["O", 0.7188, 0.6119, 0.8512], ["Ta", 0.7564, 0.5366, 0.9021]]}, "structure_after_r2scan": {"lattice_angstrom": [[10.88, 0.0, 0.0], [0.0, 10.88, 0.0], [0.0, 0.0, 33.359]], "sites_fractional": [["Si", 0.0163, 0.0356, 0.4113], ["Si", 0.2437, 0.2175, 0.4103], ["Si", 0.9972, 0.4945, 0.4009], ["Si", 0.2026, 0.701, 0.4101], ["Si", 0.518, 0.9928, 0.4111], ["Si", 0.7745, 0.3058, 0.4093], ["Si", 0.5239, 0.5176, 0.4054], ["Si", 0.7241, 0.7237, 0.4029], ["Si", 0.1333, 0.3628, 0.3686], ["Si", 0.3802, 0.11, 0.3676], ["Si", 0.1159, 0.8716, 0.3733], ["Si", 0.3641, 0.6178, 0.3694], ["Si", 0.63, 0.383, 0.3633], ["Si", 0.8725, 0.1398, 0.371], ["Si", 0.623, 0.8706, 0.3635], ["Si", 0.8729, 0.6238, 0.3639], ["Si", 0.0005, 0.2499, 0.3266], ["Si", 0.2465, 0.9929, 0.3279], ["Si", 0.9992, 0.7544, 0.3266], ["Si", 0.2488, 0.4938, 0.3264], ["Si", 0.4981, 0.2469, 0.3272], ["Si", 0.753, 0.0034, 0.3275], ["Si", 0.4918, 0.7448, 0.3264], ["Si", 0.7512, 0.5026, 0.3228], ["Si", 0.125, 0.125, 0.2854], ["Si", 0.375, 0.375, 0.2854], ["Si", 0.125, 0.625, 0.2854], ["Si", 0.375, 0.875, 0.2854], ["Si", 0.625, 0.125, 0.2854], ["Si", 0.875, 0.375, 0.2854], ["Si", 0.625, 0.625, 0.2854], ["Si", 0.875, 0.875, 0.2854], ["Si", 0.0, 0.0, 0.2446], ["Si", 0.25, 0.25, 0.2446], ["Si", 0.0, 0.5, 0.2446], ["Si", 0.25, 0.75, 0.2446], ["Si", 0.5, 0.0, 0.2446], ["Si", 0.75, 0.25, 0.2446], ["Si", 0.5, 0.5, 0.2446], ["Si", 0.75, 0.75, 0.2446], ["Si", 0.125, 0.375, 0.2038], ["Si", 0.375, 0.125, 0.2038], ["Si", 0.125, 0.875, 0.2038], ["Si", 0.375, 0.625, 0.2038], ["Si", 0.625, 0.375, 0.2038], ["Si", 0.875, 0.125, 0.2038], ["Si", 0.625, 0.875, 0.2038], ["Si", 0.875, 0.625, 0.2038], ["Si", 0.0, 0.25, 0.1631], ["Si", 0.25, 0.0, 0.1631], ["Si", 0.0, 0.75, 0.1631], ["Si", 0.25, 0.5, 0.1631], ["Si", 0.5, 0.25, 0.1631], ["Si", 0.75, 0.0, 0.1631], ["Si", 0.5, 0.75, 0.1631], ["Si", 0.75, 0.5, 0.1631], ["Si", 0.125, 0.125, 0.1223], ["Si", 0.375, 0.375, 0.1223], ["Si", 0.125, 0.625, 0.1223], ["Si", 0.375, 0.875, 0.1223], ["Si", 0.625, 0.125, 0.1223], ["Si", 0.875, 0.375, 0.1223], ["Si", 0.625, 0.625, 0.1223], ["Si", 0.875, 0.875, 0.1223], ["Si", 0.9965, 0.9991, 0.0804], ["Si", 0.2512, 0.2529, 0.0805], ["Si", 0.003, 0.4972, 0.0797], ["Si", 0.2497, 0.7533, 0.0831], ["Si", 0.4987, 0.0, 0.0819], ["Si", 0.7536, 0.2479, 0.0811], ["Si", 0.4981, 0.4987, 0.0822], ["Si", 0.7561, 0.7496, 0.0812], ["Si", 0.1329, 0.3778, 0.0363], ["Si", 0.377, 0.1263, 0.0404], ["Si", 0.1258, 0.8743, 0.0409], ["Si", 0.3691, 0.6257, 0.0437], ["Si", 0.6258, 0.3725, 0.0422], ["Si", 0.8724, 0.1219, 0.037], ["Si", 0.6265, 0.8754, 0.0425], ["Si", 0.8804, 0.6251, 0.0384], ["Si", 0.0248, 0.2253, 0.9997], ["Si", 0.2297, 0.0211, 0.0023], ["Si", 0.0319, 0.728, 0.9988], ["Si", 0.2428, 0.5284, 0.9956], ["Si", 0.5235, 0.2306, 0.001], ["Si", 0.7189, 0.0163, 0.9986], ["Si", 0.5197, 0.7272, 0.0065], ["Si", 0.7249, 0.5202, 0.003], ["O", 0.9168, 0.1623, 0.834], ["O", 0.775, 0.3438, 0.8751], ["O", 0.2879, 0.3324, 0.7927], ["O", 0.4798, 0.142, 0.6003], ["O", 0.9277, 0.2106, 0.7015], ["O", 0.8361, 0.9454, 0.6208], ["Ta", 0.0644, 0.5486, 0.669], ["Ta", 0.5774, 0.1023, 0.55], ["O", 0.678, 0.664, 0.6892], ["O", 0.2733, 0.1367, 0.8407], ["O", 0.7793, 0.6819, 0.9225], ["O", 0.4954, 0.1088, 0.4443], ["O", 0.7274, 0.0465, 0.838], ["O", 0.5741, 0.9127, 0.5691], ["Ta", 0.068, 0.9773, 0.7506], ["O", 0.9135, 0.0031, 0.7253], ["Ta", 0.6187, 0.5007, 0.7069], ["Ta", 0.599, 0.169, 0.7184], ["O", 0.9133, 0.5002, 0.6349], ["O", 0.6199, 0.1228, 0.9847], ["O", 0.9327, 0.9997, 0.4525], ["O", 0.5006, 0.1718, 0.671], ["O", 0.1274, 0.1103, 0.7796], ["Ta", 0.3961, 0.8867, 0.9245], ["O", 0.6202, 0.6238, 0.9918], ["O", 0.8367, 0.6249, 0.7823], ["O", 0.0218, 0.7585, 0.5701], ["Ta", 0.0513, 0.3733, 0.9151], ["B", 0.4294, 0.1629, 0.6364], ["O", 0.6932, 0.1538, 0.7728], ["O", 0.2433, 0.3097, 0.7092], ["O", 0.9512, 0.692, 0.6699], ["O", 0.4943, 0.2903, 0.7464], ["Ta", 0.1534, 0.2471, 0.8145], ["O", 0.4017, 0.0276, 0.5301], ["O", 0.5825, 0.479, 0.9115], ["Ta", 0.9262, 0.4792, 0.7722], ["O", 0.9613, 0.9757, 0.8974], ["O", 0.6799, 0.2735, 0.4467], ["Ta", 0.6139, 0.9972, 0.7924], ["O", 0.3645, 0.5337, 0.9653], ["O", 0.8059, 0.8326, 0.5208], ["O", 0.4306, 0.8828, 0.4313], ["O", 0.577, 0.2322, 0.8403], ["O", 0.1271, 0.1215, 0.9873], ["O", 0.5383, 0.0189, 0.7402], ["O", 0.3053, 0.8021, 0.5777], ["O", 0.4952, 0.4394, 0.4462], ["Ta", 0.6728, 0.6595, 0.8041], ["O", 0.3267, 0.5553, 0.7608], ["O", 0.7768, 0.7189, 0.6003], ["O", 0.8142, 0.8372, 0.8642], ["O", 0.1877, 0.4235, 0.9405], ["O", 0.4402, 0.7865, 0.4951], ["O", 0.0648, 0.5858, 0.7906], ["B", 0.381, 0.8056, 0.4581], ["O", 0.6747, 0.8344, 0.7904], ["O", 0.4685, 0.3044, 0.9623], ["O", 0.3809, 0.2976, 0.8886], ["O", 0.5032, 0.7968, 0.8853], ["O", 0.6714, 0.9914, 0.431], ["O", 0.1044, 0.3032, 0.8666], ["Ta", 0.4242, 0.4298, 0.924], ["O", 0.277, 0.8046, 0.8946], ["O", 0.2728, 0.7442, 0.4523], ["O", 0.041, 0.1327, 0.6285], ["Ta", 0.196, 0.6675, 0.7692], ["O", 0.9437, 0.4992, 0.9023], ["O", 0.7117, 0.4746, 0.6539], ["O", 0.9874, 0.9262, 0.8009], ["O", 0.4554, 0.4782, 0.6974], ["O", 0.3599, 0.5507, 0.8821], ["O", 0.7278, 0.1375, 0.5763], ["O", 0.2642, 0.7338, 0.8158], ["O", 0.1345, 0.6286, 0.9831], ["O", 0.1477, 0.5916, 0.7139], ["O", 0.7437, 0.0979, 0.6935], ["O", 0.0944, 0.5984, 0.4227], ["O", 0.4539, 0.0448, 0.9039], ["Ta", 0.4318, 0.154, 0.8615], ["O", 0.3253, 0.2705, 0.4479], ["Ta", 0.8725, 0.8442, 0.5699], ["O", 0.7811, 0.7817, 0.4449], ["O", 0.1438, 0.0643, 0.7032], ["Ta", 0.7555, 0.2444, 0.8303], ["Ta", 0.4307, 0.8716, 0.5438], ["O", 0.9781, 0.2736, 0.9543], ["Ta", 0.8976, 0.9821, 0.8457], ["O", 0.503, 0.6654, 0.8172], ["B", 0.8618, 0.1043, 0.7072], ["Ta", 0.3526, 0.3885, 0.7418], ["Ta", 0.8523, 0.8404, 0.9226], ["Ta", 0.8822, 0.0968, 0.6016], ["O", 0.942, 0.0095, 0.5571], ["O", 0.1732, 0.5946, 0.6281], ["O", 0.7716, 0.4622, 0.9601], ["O", 0.1542, 0.8273, 0.7453], ["Ta", 0.7781, 0.9387, 0.4694], ["O", 0.8394, 0.2601, 0.6259], ["O", 0.4707, 0.796, 0.9654], ["O", 0.1306, 0.1247, 0.426], ["O", 0.7027, 0.3349, 0.7078], ["O", 0.8024, 0.3738, 0.7938], ["O", 0.6229, 0.5464, 0.7607], ["O", 0.758, 0.9426, 0.9558], ["Ta", 0.1786, 0.6827, 0.5784], ["Ta", 0.3836, 0.7005, 0.8585], ["O", 0.889, 0.4027, 0.4229], ["O", 0.2063, 0.5788, 0.5409], ["Ta", 0.5037, 0.2689, 0.4628], ["O", 0.4758, 0.01, 0.8221], ["O", 0.6733, 0.0311, 0.5081], ["Ta", 0.7992, 0.6375, 0.6485], ["O", 0.9797, 0.792, 0.957], ["O", 0.0424, 0.3511, 0.7851], ["O", 0.2864, 0.9649, 0.9609], ["O", 0.5282, 0.2441, 0.519], ["O", 0.9134, 0.4789, 0.7154], ["Ta", 0.8552, 0.354, 0.6696], ["O", 0.3007, 0.1776, 0.6418], ["Ta", 0.1498, 0.1975, 0.6688], ["O", 0.0586, 0.364, 0.6648], ["O", 0.6191, 0.6271, 0.4188], ["O", 0.7182, 0.5856, 0.8516], ["Ta", 0.759, 0.5124, 0.9051]]}, "definitions": "The barrier for holes is the channel's valence edge less the insulator's, and that for electrons is the insulator's conduction edge less the channel's. By our own rule, the glass's valence edge passes over one filled level for every 20 anions, which in oxides usually puts it 0.2 to 0.7 eV under the highest, and with nitrogen can put it further. Its conduction edge passes over up to as many empty levels that are spread over fewer than ten atoms.", "run_times": ["r²SCAN and HSE06 on the channel's crystal in our DFT code (8 atoms): 26 s on 16 vCPUs (Intel Xeon).", "melt, quench and vibrations of the glass with PET-MAD, 6 runs (102 atoms): 1,317 to 2,329 s each on 4 vCPUs (AMD EPYC, Intel Xeon).", "r²SCAN relaxation of the glass in our DFT code, 6 runs (102 atoms): 221 to 754 s each on 16 vCPUs (AMD EPYC, Intel Xeon).", "levels of the glass in our DFT code, once with HSE06 and twice with dielectric-dependent PBE0, 6 runs (102 atoms): 272 to 365 s each on 16 vCPUs (AMD EPYC, Intel Xeon).", "melt and quench of the insulator on the channel with PET-MAD, 10 runs (213 atoms): 473 to 894 s each on 16 vCPUs (Intel Xeon).", "r²SCAN relaxation of the stack in our DFT code, 10 runs (213 atoms): 121 to 299 s each on 16 vCPUs (AMD EPYC, Intel Xeon)."]}